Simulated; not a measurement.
{"formula": "CaAl2O4", "space_group": "P6_3", "property": "surface energy and band edges", "of": {"face": "(1 1 -2 0)", "terminations": ["Ca6O6, with O at 0.61 Å beneath it as cut", "O, with 2 Al at 0.66 Å beneath it as cut"]}, "method": {"name": "r²SCAN on a slab, with HSE06 for the band edges that are marked so", "program": "dft", "known_error": "In our tests on ten faces, ionisation energies were on average 0.4 eV off in HSE06 and 0.8 in r²SCAN, and up to 1.1 and 1.7 too low (MgO), and seven faces' affinities 0.3 and 0.4 eV off on average, and up to 0.9 and 1.2; the surface energy is untested."}, "notes": ["The cut parts groups that share a corner in the crystal, and leaves the bridging O on only one of them. Such a face may bond again in a way that wasn't found, and lie much lower.", "The band edges are the crystal's own, and leave out the face's states in the gap, which either side may hold.", "The slab's two sides differ, so its energy and stress are their means, and any pair of numbers is in the order of the terminations.", "The slab is bare and stoichiometric. A learned potential (PET-OMat) chose its cut and starting positions, from which r²SCAN relaxed it, with its middle held. A reconstruction may have been missed.", "The remaining notes are on the crystal's structure and ground state.", "A real form can lie above another if it is made at high pressure or temperature. DFT can also misrank two forms, as r²SCAN puts rutile above anatase, and hcp Co above bcc.", "The gap in r²SCAN is typically 20 to 30% too narrow, by our tests."], "caution": "Some of these results are doubtful; see the notes after them.", "structure": {"cell": {"a": 8.745, "c": 8.094}, "sites": [["Ca", "2a", 0, 0, 0], ["Ca", "2b", "1/3", "2/3", 0.0031], ["Ca", "2b", "1/3", "2/3", 0.5708], ["Al", "6c", 0.0207, 0.3392, 0.705], ["Al", "6c", 0.0278, 0.3419, 0.3118], ["O", "6c", 0.0984, 0.553, 0.787], ["O", "6c", 0.111, 0.2244, 0.8033], ["O", "6c", 0.1216, 0.3837, 0.5092], ["O", "6c", 0.2081, 0.7909, 0.1768]], "relaxed_in": "r²SCAN", "starting_structure": "a calculated one from the Materials Project", "slab": {"atoms": 210, "thickness_A": 21.9, "surface_cell": {"a": 8.09, "b": 15.15, "gamma": 90.0}}}, "values": {"mean_surface_energy_J_per_m2": 1.54, "ionisation_energy_eV": [5.63, 7.68], "electron_affinity_eV": [0.66, 2.71], "ionisation_energy_hse06_eV": [6.37, 8.47], "electron_affinity_hse06_eV": [0.37, 2.48], "filled_surface_states_above_valence_top_eV": 0.88, "empty_surface_states_below_conduction_bottom_eV": 0.55, "mean_tensile_surface_stress_averaged_over_directions_N_per_m": 0.5, "outer_atoms_move_out_from_slab_middle_A": [{"O": {"least": -0.28, "greatest": 0.0}, "Ca": {"least": -0.63, "greatest": 0.05}}, {"O": 0.05}]}, "ground_state": {"method": "r²SCAN", "program": "dft", "energy_above_hull_meV_per_atom": 20, "magnetic_order": "none"}, "notes_on_the_results": {"notes": ["Relaxing moves O atoms by up to 1.2 Å, so the values are of a face that has rearranged, and may no longer end as it was cut.", "The lowest of the face's empty states lies only 1.21 eV under the lower of the two vacuum levels. If it's on that side, it may reach well outside the face.", "The surface stress isn't converged with thickness: a thinner slab gives 0.2 N/m.", "The cut breaks 9.0 Ca–O (2.28 to 2.50 Å) and 4.9 Al–O (1.75 to 1.77 Å) bonds per nm², besides 4.1 Ca–O (2.97 to 2.99 Å) contacts, for the two new faces together.", "The remaining notes are on the crystal's structure and ground state.", "The crystal lies 20 meV per atom above another structure of this formula, one from the Materials Project in space group P2_1/m."]}, "run_times": {"this_property": ["The learned potential PET-OMat, first guess at the structure, which DFT may not use (42 atoms): 9 s on 4 vCPUs (Intel Xeon).", "The learned potential PET-OMat, screening and relaxations of candidate slabs, 5 runs: from 2.5 min (at most 128 atoms, 1 face) to 14 min (at most 200 atoms, 5 faces) on 16 vCPUs, summing to 39 min.", "r²SCAN single point, 21 runs: from 28 s (126 atoms, 2 k-points, cell with vacuum) to 11 min (126 atoms, 35 k-points, cell with vacuum) on 16 vCPUs (AMD EPYC), summing to 58 min.", "r²SCAN single point, 4 runs (42 atoms): from 26 s (3×3×3 k-mesh) to 63 s (30 k-points) on 4 vCPUs (AMD EPYC), summing to 2.9 min.", "r²SCAN relaxation in a fixed cell, 6 runs (4 k-points, cell with vacuum): from 29 s (84 atoms, 5 steps) to 4.4 min (210 atoms, 9 steps) on 16 vCPUs (AMD EPYC), summing to 10 min.", "r²SCAN single point with band energies, 3 runs (cell with vacuum): from 2.5 min (126 atoms, 9 k-points, bands at 16 k-points) to 9.7 min (210 atoms, 6 k-points, bands at 17 k-points) on 16 vCPUs (AMD EPYC), summing to 18 min.", "r²SCAN single point with band energies (42 atoms, 3×3×3 k-mesh, bands at 1 k-point): 32 s on 4 vCPUs (AMD EPYC).", "HSE06 single point (42 atoms, 3×3×3 k-mesh): 38 s on 16 vCPUs (AMD EPYC).", "HSE06 single point (126 atoms, 2 k-points, cell with vacuum): 2.0 h on 16 vCPUs (AMD EPYC).", "Together these used 66 vCPU-hours.", "These runs were for 7 cuts of its faces together."]}}